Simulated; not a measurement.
{"formula": "PtAg6Au5", "space_group": "Immm", "property": "relaxed structure and formation energy", "method": {"name": "r²SCAN", "program": "dft", "known_error": "On alloys and other crystals with few anions or none in our tests, it missed measured formation enthalpies by 0.05 eV per atom and volumes by 1.5% on average. Its competing phases and elements may have used any of our builds. Put on one zero, their energies agreed within 0.13 meV per atom in nine of ten, but about one magnetic run in fifty ended in another state."}, "notes": ["A learned potential took the relaxation's first steps, and DFT finished it. No distortion of lower symmetry was looked for, except any that an order of spins or orbitals brings, so the crystal may be unstable against one.", "The values with spin–orbit coupling rest on a further run, with no atom moved. All the others leave it out.", "The hull is built from a list of measured and predicted phases of these elements, in the same method. Most of those were relaxed by a learned potential and then loosely by DFT, which in a few left the potential's cell as it was.", "In our tests the cohesive energies of 22 transition metals missed by 0.4 eV per atom on average, and a compound carries its elements' errors in proportion.", "The states at the Fermi level are averaged over about 0.1 eV.", "A label such as Ag1 counts that element's sites, in the structure's order.", "The formation energy is relative to fcc Pt, fcc Ag and fcc Au.", "Our list of phases has no other structure of this formula, so none was compared."], "structure": {"cell": {"a": 4.06, "b": 8.333, "c": 12.135}, "sites": [["Pt", "2a", 0, 0, 0], ["Ag", "4h", 0, 0.2523, 0.5], ["Ag", "8l", 0, 0.2486, 0.1657], ["Au", "2d", 0.5, 0, 0.5], ["Au", "4i", 0, 0, 0.3329], ["Au", "4j", 0.5, 0, 0.1645]], "relaxed_in": "r²SCAN", "before_relaxation": {"source": "a calculated one from the Alexandria database", "space_group": "Immm", "cell": {"a": 4.13, "b": 8.384, "c": 12.251}, "sites": [["Pt", "2a", 0, 0, 0], ["Ag", "4h", 0, 0.2525, 0.5], ["Ag", "8l", 0, 0.2486, 0.1656], ["Au", "2d", 0.5, 0, 0.5], ["Au", "4i", 0, 0, 0.3329], ["Au", "4j", 0.5, 0, 0.1645]]}}, "values": {"formation_energy_eV_per_atom": -0.074, "energy_above_hull_meV_per_atom": 5, "cohesive_energy_eV_per_atom": 3.41, "band_gap_eV": 0.0, "states_at_fermi_level_per_eV_per_atom": 0.23, "unenhanced_sommerfeld_coefficient_mJ_per_K2_per_mol_of_atoms": 0.54, "density_g_per_cm3": 14.78, "volume_Å3_per_atom": 17.11, "magnetic_order": "none", "formation_energy_with_spin_orbit_eV_per_atom": -0.07, "band_gap_with_spin_orbit_eV": 0.0, "states_at_fermi_level_with_spin_orbit_per_eV_per_atom": 0.24, "dimensions_of_bonding": 3, "is_polar": false, "nearest_neighbours_Å": {"Pt–Au": 2.85, "Ag–Ag": 2.86, "Au–Au": 2.87}, "neighbours": {"Pt": "4 Au at 2.85 Å and 8 Ag at 2.89 Å [cuboctahedron]", "Ag1": "4 Ag at 2.86 Å, 6 Au (2 at 2.87 and 4 at 2.92 Å) and 2 Pt at 2.89 Å [cuboctahedron]", "Ag2": "4 Ag (2 at 2.86 and 2 at 2.88 Å), 1 Pt at 2.89 Å and 7 Au (4 at 2.90, 2 at 2.92 and 1 at 2.94 Å) [cuboctahedron]", "Au1": "4 Au at 2.87 Å and 8 Ag (4 at 2.90 and 4 at 2.92 Å) [cuboctahedron]", "Au2": "4 Au (2 at 2.87 and 2 at 2.88 Å) and 8 Ag (2 at 2.90 and 6 at 2.92 Å) [cuboctahedron]", "Au3": "2 Pt at 2.85 Å, 8 Ag (2 at 2.87, 4 at 2.90 and 2 at 2.94 Å) and 2 Au at 2.88 Å [cuboctahedron]"}, "lowest_mixture_of_other_formulas": [{"formula": "AgAu", "space_group": "P4/mmm", "share_of_atoms": 0.833, "formation_energy_eV_per_atom": -0.079, "structure_is_by_analogy": true}, {"formula": "PtAg", "space_group": "R-3m", "share_of_atoms": 0.167, "formation_energy_eV_per_atom": -0.082, "structure_is_from": "the Materials Project"}], "energy_above_that_mixture_meV_per_atom": 5}, "notes_on_the_results": {"notes": ["No lower state came from starting with parallel spins."]}, "run_times": {"relaxation_and_ground_state": ["The learned potential PET-MAD, first guess at the structure, which DFT may not use (12 atoms): 15 s on 4 vCPUs (AMD EPYC).", "r²SCAN single point, 5 runs (12 atoms): from 12 s (48 k-points, spin-polarised) to 30 s (432 k-points) on 4 vCPUs (AMD EPYC), summing to 1.7 min.", "r²SCAN relaxation (12 atoms, 189 k-points, 5 steps): 15 s on 16 vCPUs (AMD EPYC).", "r²SCAN single point with band energies (12 atoms, 288 k-points, bands at 193 k-points): 21 s on 16 vCPUs (AMD EPYC).", "r²SCAN single point with density of states (12 atoms, 128 k-points, 1,024-point k-mesh for the density of states): 16 s on 16 vCPUs (AMD EPYC).", "r²SCAN+SOC single point with density of states (12 atoms, 128 k-points, 1,024-point k-mesh for the density of states): 49 s on 16 vCPUs (AMD EPYC).", "Together these used 35 vCPU-minutes."]}}